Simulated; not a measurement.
{"series": "Zr adatoms on faces of Ag", "what_changes": "the face", "about": "These values are gathered from the members' own records, and the series may have further members that aren't given here. A pair of members is compared in the methods that have both. The methods disagree on it if two put it in opposite orders, each by more than any stated margin, and it's otherwise too close to tell if one is within that margin. Signs are counted likewise. A percentage is null where the mean size is within the margin. Agreement between methods doesn't show that they're right.", "quantities": [{"quantity": "barrier for hopping, in the easiest direction, in eV", "methods_and_checks": ["Plane-wave PAW in the DFT code. Sites and paths were searched on a learned potential that was corrected to each member's first method, and were converged in every semilocal one, while any hybrid's values are single points. A barrier for hopping is the highest saddle on the lowest route that was found from the adatom's lowest site to a copy of it, less that site's energy. On flat faces, mostly of metals, r²SCAN+rVV10's barriers have a median error of 26% against 87 measurements, which misses our mark of 20%."], "members": [{"member": "Ag(100)", "r²SCAN+rVV10": 0.612, "PBEsol": 0.716, "RPBE": 0.585}, {"member": "Ag(111)", "r²SCAN+rVV10": 0.011, "PBEsol": 0.014, "RPBE": 0.022}], "agreement": {"margin": 0.02, "all methods": {"on_each_member's_sign": {"agree": 1, "disagree": 0, "too_close_to_tell": 1}, "on_each_pair's_order": {"agree": 1, "disagree": 0}}, "PBEsol against r²SCAN+rVV10": {"on_each_member's_sign": {"agree": 1, "disagree": 0, "too_close_to_tell": 1}, "on_each_pair's_order": {"agree": 1, "disagree": 0}, "mean_difference": 0.0535, "mean_absolute_difference_as_percent_of_the_mean_size": 17.2, "mean_absolute_difference_in_changes_between_members_as_percent_of_their_mean_size": 16.8}, "RPBE against r²SCAN+rVV10": {"on_each_member's_sign": {"agree": 1, "disagree": 0, "too_close_to_tell": 1}, "on_each_pair's_order": {"agree": 1, "disagree": 0}, "mean_difference": -0.008, "mean_absolute_difference_as_percent_of_the_mean_size": 6.1, "mean_absolute_difference_in_changes_between_members_as_percent_of_their_mean_size": 6.3}}}, {"quantity": "barrier for exchange with a surface atom, in eV", "methods_and_checks": ["Plane-wave PAW in the DFT code. Sites and paths were searched on a learned potential that was corrected to each member's first method, and were converged in every semilocal one, while any hybrid's values are single points. In an exchange the adatom takes a surface atom's place, and that atom becomes the adatom. On flat faces, mostly of metals, r²SCAN+rVV10's barriers have a median error of 26% against 87 measurements, which misses our mark of 20%."], "members": [{"member": "Ag(100)", "r²SCAN+rVV10": 0.437, "PBEsol": 0.405, "RPBE": 0.228}, {"member": "Ag(110)", "note": "Its own record lists a doubt, and the adatom is only metastable on the surface. A rearranged structure has an adsorption energy of -4.56 eV in r²SCAN+rVV10.", "r²SCAN+rVV10": 0.19, "PBEsol": 0.071, "RPBE": 0.069}], "agreement": {"margin": 0.02, "all methods": {"on_each_member's_sign": {"agree": 2, "disagree": 0}, "on_each_pair's_order": {"agree": 1, "disagree": 0}}, "PBEsol against r²SCAN+rVV10": {"on_each_member's_sign": {"agree": 2, "disagree": 0}, "on_each_pair's_order": {"agree": 1, "disagree": 0}, "mean_difference": -0.0755, "mean_absolute_difference_as_percent_of_the_mean_size": 24.1, "mean_absolute_difference_in_changes_between_members_as_percent_of_their_mean_size": 35.2}, "RPBE against r²SCAN+rVV10": {"on_each_member's_sign": {"agree": 2, "disagree": 0}, "on_each_pair's_order": {"agree": 1, "disagree": 0}, "mean_difference": -0.165, "mean_absolute_difference_as_percent_of_the_mean_size": 52.6, "mean_absolute_difference_in_changes_between_members_as_percent_of_their_mean_size": 35.6}}}, {"quantity": "adsorption energy, in eV", "methods_and_checks": ["Plane-wave PAW in the DFT code. Sites and paths were searched on a learned potential that was corrected to each member's first method, and were converged in every semilocal one, while any hybrid's values are single points. An adsorption energy is from the clean slab and the free atom, and is negative where the atom binds. Against 26 measured adsorption energies of metal atoms, nearly all on metals, r²SCAN+rVV10's median error is 26% (0.53 eV; always guessing the measured median gives 15%), and it binds too strongly in 21. That misses our mark of 10%."], "members": [{"member": "Ag(100)", "r²SCAN+rVV10": -3.31, "PBEsol": -4.115, "RPBE": -2.914}, {"member": "Ag(110)", "note": "Its own record lists a doubt, and the adatom is only metastable on the surface. A rearranged structure has an adsorption energy of -4.56 eV in r²SCAN+rVV10.", "r²SCAN+rVV10": -3.898, "PBEsol": -4.687, "RPBE": -3.375}, {"member": "Ag(111)", "r²SCAN+rVV10": -2.964, "PBEsol": -3.67, "RPBE": -2.492}], "agreement": {"margin": 0.02, "all methods": {"on_each_member's_sign": {"agree": 3, "disagree": 0}, "on_each_pair's_order": {"agree": 3, "disagree": 0}}, "PBEsol against r²SCAN+rVV10": {"on_each_member's_sign": {"agree": 3, "disagree": 0}, "on_each_pair's_order": {"agree": 3, "disagree": 0}, "mean_difference": -0.767, "mean_absolute_difference_as_percent_of_the_mean_size": 22.6, "mean_absolute_difference_in_changes_between_members_as_percent_of_their_mean_size": 10.6}, "RPBE against r²SCAN+rVV10": {"on_each_member's_sign": {"agree": 3, "disagree": 0}, "on_each_pair's_order": {"agree": 3, "disagree": 0}, "mean_difference": 0.464, "mean_absolute_difference_as_percent_of_the_mean_size": 13.7, "mean_absolute_difference_in_changes_between_members_as_percent_of_their_mean_size": 13.6}}}]}